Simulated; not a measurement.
{"material": "amorphous SiO₂/largely crystalline HfO₂ with an oxide layer of Mo, at 10.9×10¹⁴ cations/cm²", "family": "thinner and thicker dipole layers between amorphous silica and largely crystalline hafnia", "design": {"dopant": "Mo", "codopant": null, "share": 50, "cations": 12}, "added_cations_1e14_per_cm2": {"Mo": 10.88}, "method": "Learned potentials made this structure. NEP89 quenched the two films, and PET-MAD relaxed them, and then, with every mass set to 25 u, melted the middle of the stack at 5000 K, held it at 3200 K for 4.5 ps, cooled it to 1400 K in 9 ps and then to 100 K, and relaxed it. r²SCAN at 500 eV (PAW, Γ point, dipole correction) then relaxed it for up to 12 steps, towards 0.12 eV/Å. Atoms tagged 0 stayed where the potentials put them, and those tagged 2 moved as one body. The undoped stacks' and crystalline oxides' values were calculated beforehand in the DFT code, with the same PAW files. A threshold shift is the vacuum step of a blank, which is the same stack with a layer of HfO₂, less this stack's. The blank's layer has as many cations as this one. What HSE06 adds to the blank is taken from a blank with eight. No cell was tested for whether bonds still join the silica to the hafnia.", "check_against_measurements": "At this dose the method failed its check. With La, Al and Y, mean shifts from the blank were 0.37 V off, where predicting no shift gives 0.29, though the three came out in the measured order. From the stack with no layer, which wasn't the check's zero, they were 0.20 V off. The measured values were interpolated or scaled from other doses, and the other elements and quantities are unchecked at this one. No measured shift was compared for Mo.", "limits": "There is no silicon channel, gate metal or fixed charge, and the layer was put at the interface by hand. The potentials have no explicit long-range electrostatics. PET-MAD's energies favour large dipoles more than r²SCAN's do, so it probably exaggerates differences between layers. The slab's free faces can set its gap. The melt's height is fixed by an assumed volume for each oxide, which the added thickness mostly repeats.", "note": "This is one small glass. Its step scatters from glass to glass by 0.6 to 1.2 V, depending on the layer, so only the mean of many is a prediction. A state's shares are as the DFT code divides it among the atoms, and another division would give other shares.", "zero_of_the_shifts": "The blank only adds HfO₂ to HfO₂, which should shift nothing, yet its vacuum step lies 0.41 ± 0.05 V from that of the stack with no layer, for an unknown cause. So the zero of these shifts is unsure by about that much, and those from the blank were mostly more negative than the measured ones.", "threshold_shift_of_all_cells_V": {"mean": -0.455, "standard_error": 0.092, "cells": 126, "mean_from_the_stack_with_no_layer": -0.041}, "r2SCAN": {"vacuum_step_hafnia_less_silica_eV": -1.327, "slab_gap_eV": 1.913, "highest_filled_state_shares": {"O": 0.94, "Si": 0.0, "Hf": 0.04, "Mo": 0.02}, "lowest_empty_state_shares": {"O": 0.32, "Si": 0.0, "Hf": 0.06, "Mo": 0.62}, "threshold_shift_V": 0.279, "largest_force_left_eV_per_angstrom": 0.082, "dopants": {"Mo": {"effective_coordination_number": 3.87, "oxygen_bond_angstrom": 1.785, "share_of_its_oxygens_on_Si": 0.21, "share_of_its_oxygens_on_Hf": 0.32}}, "Si_O_Si_bridges": 43, "oxygens_on_one_Si": 10, "O_O_bonds": 0}, "structure_from_the_learned_potentials": {"cell_angstrom": [10.5, 10.5, 33.0], "elements": "O O Si O O Si O O O O Si Si O Si O O Si Si Si O Si O O O Si Si O O O O Si Si O O O O Si O O O O O Si O Si Si O Si O O O O Si O O O O O O O O Si O Si Si Si O O Si O O O O O Hf O O O O O O Hf Hf Hf Hf O Hf Hf O O O O O O O Hf O Hf O O O O O O Hf O Hf Hf O O Hf O Hf O O O O O Hf Hf Hf O O Hf O O O Hf O O O Hf Hf O O Hf O O O O Hf Hf O O O O O O Mo O O O O O O O O Mo O O O O O O O Mo Mo O O Mo O O O O Mo O O O Mo O O Mo O Mo Mo Mo Mo O O O O O", "tags": "100111001101111001110010100101000110100000010100001100010110011111110101211221212111122111112222212112211222112221221111111122221112212212112222111111111111111111111111111111111111111111111111", "positions_angstrom": [[8.67, 4.652, 11.958], [4.109, 6.675, 7.427], [1.584, 4.051, 7.95], [1.809, 7.792, 15.594], [6.451, 5.779, 11.377], [1.009, 2.923, 12.584], [2.352, 7.379, 5.673], [8.678, 5.124, 7.567], [3.156, 2.115, 10.049], [8.647, 3.405, 9.637], [1.629, 8.667, 6.394], [7.888, 6.073, 12.043], [4.655, 8.145, 18.964], [1.436, 8.997, 9.53], [5.414, 7.794, 22.499], [1.655, 8.47, 8.02], [7.398, 9.168, 8.483], [3.407, 4.996, 15.577], [7.935, 0.478, 12.544], [2.966, 6.689, 12.65], [3.836, 0.393, 6.252], [2.869, 3.189, 7.482], [0.905, 3.452, 16.721], [0.127, 3.354, 7.786], [3.524, 7.552, 11.421], [7.943, 5.652, 6.203], [7.91, 9.407, 5.383], [10.414, 8.859, 10.035], [6.96, 10.434, 7.563], [2.328, 8.245, 10.614], [5.672, 6.67, 7.846], [6.789, 10.482, 5.942], [5.194, 10.15, 5.702], [1.962, 0.021, 9.486], [4.662, 8.557, 11.989], [5.534, 3.272, 6.608], [9.044, 8.825, 10.871], [0.074, 8.82, 5.906], [6.182, 8.06, 8.542], [6.534, 6.389, 6.515], [7.602, 4.289, 5.331], [2.514, 9.981, 6.0], [3.943, 3.288, 6.252], [4.589, 10.494, 10.265], [9.007, 8.393, 6.109], [4.948, 10.128, 11.799], [3.984, 0.674, 7.857], [2.973, 6.073, 6.421], [8.116, 2.613, 7.233], [3.692, 1.853, 5.498], [0.013, 2.892, 11.329], [1.938, 4.344, 9.533], [9.042, 3.619, 8.081], [3.614, 4.779, 5.598], [7.008, 1.477, 5.298], [4.231, 6.648, 10.298], [8.846, 6.849, 5.556], [8.768, 0.289, 16.881], [8.118, 0.36, 14.162], [8.65, 8.45, 7.707], [5.913, 5.393, 8.814], [3.429, 0.701, 9.379], [9.08, 9.894, 12.083], [8.94, 3.226, 11.22], [2.965, 3.609, 10.564], [5.305, 5.459, 10.317], [8.647, 7.306, 11.293], [4.487, 4.136, 10.677], [7.038, 2.917, 6.067], [7.87, 9.495, 9.956], [1.665, 5.462, 7.172], [6.468, 10.459, 12.148], [0.542, 6.065, 27.696], [8.209, 8.047, 22.416], [10.123, 0.812, 23.137], [8.182, 7.806, 25.687], [5.461, 0.811, 25.882], [0.291, 6.844, 17.838], [8.226, 2.554, 27.642], [8.149, 0.754, 22.515], [0.536, 2.565, 27.701], [7.095, 4.41, 20.138], [3.494, 7.872, 23.064], [8.608, 4.351, 23.402], [6.931, 0.606, 20.801], [0.534, 9.568, 27.702], [6.934, 4.306, 27.269], [6.917, 7.751, 23.837], [6.956, 3.099, 23.583], [6.782, 0.733, 18.699], [6.626, 4.424, 14.918], [3.987, 5.993, 24.035], [8.182, 4.304, 25.684], [8.226, 9.551, 27.648], [5.461, 4.311, 25.879], [1.684, 7.816, 27.273], [0.211, 0.813, 25.885], [3.529, 0.814, 23.176], [2.932, 7.822, 25.686], [1.609, 1.449, 23.268], [8.855, 2.794, 16.037], [8.182, 0.803, 25.689], [5.461, 7.814, 25.881], [4.591, 2.343, 24.07], [1.627, 3.07, 21.539], [0.209, 7.816, 25.886], [4.346, 2.562, 26.168], [6.932, 7.806, 27.272], [3.931, 9.579, 24.098], [6.876, 3.507, 18.155], [1.682, 0.816, 27.276], [8.231, 6.05, 27.642], [9.597, 2.56, 26.171], [2.937, 9.582, 21.841], [5.785, 2.559, 27.696], [2.977, 9.567, 27.647], [8.685, 9.934, 20.331], [9.53, 2.532, 24.061], [1.937, 5.063, 23.869], [10.19, 7.827, 22.883], [6.674, 1.042, 23.893], [0.33, 1.491, 21.102], [9.873, 9.504, 24.075], [5.316, 4.324, 23.314], [2.933, 4.314, 25.683], [2.982, 6.066, 27.637], [2.98, 2.569, 27.645], [9.599, 6.06, 26.17], [9.616, 6.148, 24.021], [0.417, 9.606, 21.893], [0.527, 4.213, 22.753], [9.595, 9.563, 26.174], [6.931, 0.806, 27.274], [1.614, 9.966, 19.274], [5.789, 6.06, 27.693], [4.349, 6.063, 26.165], [6.834, 5.673, 23.784], [0.211, 4.311, 25.885], [5.756, 2.316, 13.384], [1.6, 6.955, 23.163], [1.687, 4.313, 27.271], [4.345, 9.563, 26.172], [5.784, 9.559, 27.7], [2.932, 0.82, 25.69], [0.185, 3.538, 13.842], [8.178, 1.962, 11.912], [6.948, 2.508, 20.614], [3.04, 5.214, 17.167], [2.389, 0.114, 13.848], [4.548, 6.083, 15.169], [9.122, 2.194, 18.692], [7.127, 6.627, 16.498], [1.36, 1.41, 13.019], [2.987, 0.317, 15.4], [5.597, 4.62, 21.476], [1.99, 8.98, 13.348], [3.963, 3.489, 15.371], [1.691, 7.028, 14.085], [4.915, 5.494, 19.272], [3.9, 0.383, 12.815], [7.562, 6.515, 13.573], [3.585, 7.019, 21.126], [6.971, 6.638, 20.254], [8.526, 4.556, 21.488], [8.647, 5.412, 18.539], [9.189, 6.617, 17.412], [5.729, 2.937, 14.955], [9.857, 7.453, 20.811], [2.058, 5.246, 14.738], [5.188, 7.412, 20.371], [2.15, 4.248, 19.956], [3.075, 3.974, 22.701], [0.354, 10.441, 14.99], [5.977, 8.347, 14.779], [1.647, 0.032, 20.843], [2.344, 3.664, 12.071], [0.077, 6.972, 13.577], [5.478, 0.676, 22.272], [7.702, 1.969, 17.799], [9.144, 8.287, 15.801], [4.126, 2.972, 18.475], [10.19, 3.815, 15.611], [2.929, 1.47, 21.088], [9.23, 10.003, 15.417], [8.305, 8.219, 20.266], [6.327, 6.715, 14.97], [3.517, 4.495, 18.781], [6.442, 1.765, 16.078], [6.441, 8.976, 20.539], [8.432, 8.072, 18.465], [9.556, 5.494, 15.843], [6.641, 9.62, 24.338]]}, "structure_after_r2SCAN": {"cell_angstrom": [10.5, 10.5, 33.0], "elements": "O O Si O O Si O O O O Si Si O Si O O Si Si Si O Si O O O Si Si O O O O Si Si O O O O Si O O O O O Si O Si Si O Si O O O O Si O O O O O O O O Si O Si Si Si O O Si O O O O O Hf O O O O O O Hf Hf Hf Hf O Hf Hf O O O O O O O Hf O Hf O O O O O O Hf O Hf Hf O O Hf O Hf O O O O O Hf Hf Hf O O Hf O O O Hf O O O Hf Hf O O Hf O O O O Hf Hf O O O O O O Mo O O O O O O O O Mo O O O O O O O Mo Mo O O Mo O O O O Mo O O O Mo O O Mo O Mo Mo Mo Mo O O O O O", "tags": "100111001101111001110010100101000110100000010100001100010110011111110101211221212111122111112222212112211222112221221111111122221112212212112222111111111111111111111111111111111111111111111111", "positions_angstrom": [[8.741, 4.692, 11.961], [4.109, 6.675, 7.427], [1.584, 4.051, 7.95], [1.976, 8.109, 15.7], [6.52, 5.769, 11.385], [1.117, 3.163, 12.669], [2.352, 7.379, 5.673], [8.678, 5.124, 7.567], [3.092, 2.125, 10.048], [8.729, 3.403, 9.658], [1.629, 8.667, 6.394], [7.961, 6.113, 12.024], [5.046, 9.076, 19.231], [1.482, 8.954, 9.552], [5.867, 8.753, 22.747], [1.655, 8.47, 8.02], [7.398, 9.168, 8.483], [3.686, 5.314, 15.844], [8.015, 0.525, 12.587], [3.096, 6.834, 12.807], [3.836, 0.393, 6.252], [2.869, 3.189, 7.482], [1.284, 3.564, 16.702], [0.127, 3.354, 7.786], [3.56, 7.58, 11.463], [7.943, 5.652, 6.203], [7.91, 9.407, 5.383], [10.444, 8.937, 10.024], [6.96, 10.434, 7.563], [2.286, 8.094, 10.632], [5.672, 6.67, 7.846], [6.789, 10.482, 5.942], [5.194, 10.15, 5.702], [2.114, -0.07, 9.596], [4.673, 8.674, 11.901], [5.534, 3.272, 6.608], [9.075, 8.86, 10.856], [0.074, 8.82, 5.906], [6.182, 8.06, 8.542], [6.534, 6.389, 6.515], [7.602, 4.289, 5.331], [2.514, 9.981, 6.0], [3.943, 3.288, 6.252], [4.771, 10.669, 10.248], [9.007, 8.393, 6.109], [5.029, 10.236, 11.785], [3.984, 0.674, 7.857], [2.973, 6.073, 6.421], [8.116, 2.613, 7.233], [3.692, 1.853, 5.498], [0.078, 2.931, 11.464], [1.966, 4.376, 9.516], [9.042, 3.619, 8.081], [3.614, 4.779, 5.598], [7.008, 1.477, 5.298], [4.27, 6.607, 10.404], [8.846, 6.849, 5.556], [9.086, 0.806, 16.926], [8.298, 0.509, 14.206], [8.65, 8.45, 7.707], [5.913, 5.393, 8.814], [3.503, 0.728, 9.4], [9.104, 9.904, 12.096], [9.014, 3.257, 11.248], [3.008, 3.641, 10.531], [5.36, 5.439, 10.339], [8.718, 7.318, 11.229], [4.564, 4.08, 10.617], [7.038, 2.917, 6.067], [7.878, 9.508, 9.955], [1.665, 5.462, 7.172], [6.53, 10.504, 12.26], [0.99, 7.019, 27.936], [8.668, 9.0, 22.648], [10.601, 1.738, 23.394], [8.63, 8.76, 25.928], [5.909, 1.764, 26.123], [0.687, 7.521, 18.184], [8.674, 3.508, 27.882], [8.64, 1.624, 22.759], [0.984, 3.519, 27.942], [7.566, 5.23, 20.362], [3.947, 8.822, 23.289], [9.06, 5.292, 23.649], [7.448, 1.437, 21.026], [0.982, 10.521, 27.943], [7.382, 5.259, 27.509], [7.384, 8.693, 24.062], [7.407, 4.03, 23.819], [7.225, 1.498, 18.941], [6.76, 4.637, 14.802], [4.438, 6.945, 24.27], [8.63, 5.257, 25.924], [8.674, 10.505, 27.888], [5.909, 5.264, 26.119], [2.132, 8.77, 27.514], [0.659, 1.767, 26.126], [4.014, 1.75, 23.378], [3.38, 8.776, 25.927], [2.084, 2.387, 23.503], [9.157, 3.391, 16.088], [8.63, 1.756, 25.93], [5.909, 8.768, 26.121], [5.032, 3.284, 24.301], [2.053, 4.002, 21.832], [0.657, 8.769, 26.127], [4.794, 3.515, 26.408], [7.38, 8.76, 27.512], [4.376, 10.532, 24.331], [7.372, 4.212, 18.334], [2.13, 1.769, 27.517], [8.679, 7.004, 27.882], [10.045, 3.514, 26.411], [3.4, 10.519, 22.049], [6.233, 3.513, 27.936], [3.425, 10.521, 27.887], [9.154, 10.743, 20.493], [9.979, 3.46, 24.299], [2.392, 6.031, 24.122], [10.643, 8.771, 23.095], [7.167, 1.964, 24.118], [0.758, 2.449, 21.372], [10.347, 10.436, 24.322], [5.759, 5.243, 23.522], [3.381, 5.267, 25.923], [3.43, 7.019, 27.878], [3.428, 3.522, 27.885], [10.047, 7.013, 26.41], [10.041, 7.112, 24.262], [0.859, 10.534, 22.109], [0.968, 5.174, 23.035], [10.043, 10.516, 26.414], [7.379, 1.759, 27.514], [2.064, 10.977, 19.497], [6.237, 7.013, 27.933], [4.797, 7.016, 26.405], [7.263, 6.605, 23.981], [0.659, 5.264, 26.125], [5.788, 2.296, 13.684], [2.052, 7.916, 23.397], [2.135, 5.267, 27.512], [4.793, 10.517, 26.412], [6.232, 10.512, 27.94], [3.38, 1.773, 25.93], [0.405, 3.976, 13.879], [8.223, 1.996, 11.918], [7.563, 3.33, 20.799], [3.388, 5.64, 17.423], [2.522, 0.285, 13.886], [4.824, 6.363, 15.346], [9.64, 2.786, 18.657], [7.562, 6.763, 16.494], [1.548, 1.728, 13.264], [3.235, 0.388, 15.394], [6.009, 5.389, 21.651], [2.07, 9.156, 13.371], [4.223, 3.788, 15.698], [1.854, 7.261, 14.235], [5.334, 6.463, 19.44], [3.955, 0.517, 12.744], [7.721, 6.65, 13.534], [4.049, 7.911, 21.386], [7.397, 7.497, 20.542], [8.952, 5.461, 21.735], [8.996, 6.132, 18.831], [9.64, 7.231, 17.636], [5.912, 3.16, 15.13], [10.31, 8.292, 21.046], [2.31, 5.516, 15.019], [5.637, 8.338, 20.609], [2.622, 5.152, 20.244], [3.513, 4.921, 22.974], [0.551, 10.674, 15.038], [6.36, 8.548, 14.89], [2.096, 0.984, 21.085], [2.428, 3.844, 12.037], [0.236, 7.132, 13.762], [5.967, 1.605, 22.491], [8.119, 2.664, 17.926], [9.382, 8.651, 16.093], [4.744, 3.791, 19.041], [10.617, 4.261, 15.714], [3.369, 2.429, 21.32], [9.431, 10.352, 15.55], [8.764, 9.02, 20.458], [6.633, 6.894, 15.052], [4.024, 5.297, 19.111], [6.796, 2.212, 16.338], [6.895, 9.846, 20.75], [8.842, 8.736, 18.678], [10.199, 5.947, 16.264], [7.082, 10.553, 24.606]]}, "run_times": ["melt and quench of 2 cells with the learned potential PET-MAD, 64 runs (192 atoms): 2,609 to 7,186 s each on 4 vCPUs (AMD EPYC, Intel Xeon).", "r²SCAN relaxation, 127 runs (192 atoms): 134 to 1,825 s each on 16 vCPUs (AMD EPYC, Intel Xeon).", "HSE06 single point, 4 runs (192 atoms): 673 to 874 s each on 16 vCPUs (AMD EPYC)."]}